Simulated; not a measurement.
{"formula": "C7H12AgNO3S", "space_group": "C2", "property": "relaxed structure and formation energy", "method": {"name": "r²SCAN+rVV10", "program": "dft", "known_error": "On molecular and organic crystals with hydrogen in our tests, none with a Hubbard U, it put 14 formation energies 0.1 eV per atom below their measured enthalpies, and made volumes 5% too small, on average. Its competing phases and elements may have used any of our builds. Put on one zero, their energies agreed within 0.13 meV per atom in nine of ten, but about one magnetic run in fifty ended in another state."}, "notes": ["The hull is built from a list of measured and predicted phases of these elements, in the same method. Most of those were relaxed by a learned potential and then loosely by DFT, which in a few left the potential's cell as it was.", "In our tests the cohesive energies of 22 transition metals missed by 0.4 eV per atom on average, and a compound carries its elements' errors in proportion.", "The formation energy leaves out zero-point energy, which matters with so much hydrogen, and in our tests those of compounds rich in N–H bonds lay 0.06 to 0.19 eV per atom below their measured enthalpies.", "An organic compound can lie far above the hull and still keep, since its bonds change only over high barriers.", "The groups are judged by their atoms' distances, and leave out bonds to metals.", "A label such as C1 counts that element's sites, in the structure's order.", "The formation energy is relative to fcc Ag, graphite, O₂ molecules, N₂ molecules, H₂ molecules and orthorhombic S₈.", "Our list of phases has no other structure of this formula, so none was compared.", "r²SCAN+rVV10 puts Cu's and Ag's filled d levels too high, so such a compound's gap is typically 0.6 to 1.1 eV too narrow, and can close."], "caution": "Some of these results are doubtful; see the notes after them.", "structure": {"cell": {"a": 15.913, "b": 4.738, "c": 14.056, "beta": 110.78}, "sites": [["Ag", "4c", 0.0384, -0.012, 0.4252], ["C", "4c", 0.016, 0.5915, 0.7874], ["C", "4c", 0.1635, 0.5748, 0.3374], ["C", "4c", 0.1618, 0.8829, 0.0045], ["C", "4c", 0.1899, 0.88, 0.3296], ["C", "4c", 0.1516, 0.2214, 0.6425], ["C", "4c", 0.1966, 1.0017, 0.1107], ["C", "4c", 0.2691, 0.9013, 0.2915], ["O", "4c", 0.1147, 0.0555, 0.6848], ["O", "4c", 0.1306, 0.2613, 0.5481], ["O", "4c", 0.1854, 0.254, 0.127], ["N", "4c", 0.2408, 0.8219, 0.1852], ["H", "4c", 0.0026, 0.7982, 0.8127], ["H", "4c", 0.0026, 0.4258, 0.834], ["H", "4c", 0.1039, 1.0066, 0.9592], ["H", "4c", 0.0859, 0.5828, 0.7924], ["H", "4c", 0.1336, 0.9962, 0.2759], ["H", "4c", 0.1642, 0.4508, 0.272], ["H", "4c", 0.1441, 0.6604, 0.0042], ["H", "4c", 0.2076, 0.982, 0.4038], ["H", "4c", 0.2092, 0.4767, 0.4067], ["H", "4c", 0.2132, 0.9027, -0.0301], ["H", "4c", 0.2073, 0.6202, 0.7012], ["H", "4c", 0.2413, 0.6131, 0.1687], ["S", "4c", 0.0524, 0.5354, 0.3443]], "relaxed_in": "r²SCAN+rVV10", "before_relaxation": {"source": "a measured one from the Crystallography Open Database", "space_group": "C2", "cell": {"a": 16.124, "b": 4.786, "c": 15.443, "beta": 117.91}, "sites": [["Ag", "4c", 0.0325, 0, 0.4269], ["C", "4c", 0.0561, 0.6394, 0.7835], ["C", "4c", 0.1378, 0.5856, 0.3293], ["C", "4c", 0.1602, 0.8683, 0.0263], ["C", "4c", 0.1674, 0.884, 0.3253], ["C", "4c", 0.1675, 0.2237, 0.626], ["C", "4c", 0.1843, 0.9863, 0.1255], ["C", "4c", 0.2497, 0.8989, 0.3023], ["O", "4c", 0.1311, 0.0493, 0.6595], ["O", "4c", 0.142, 0.2713, 0.5369], ["O", "4c", 0.1698, 0.2374, 0.1361], ["N", "4c", 0.222, 0.8117, 0.2003], ["H", "4c", 0.0287, 0.7635, 0.8138], ["H", "4c", 0.0772, 0.4662, 0.8215], ["H", "4c", 0.0934, 0.8993, 0.9818], ["H", "4c", 0.1097, 0.7323, 0.7823], ["H", "4c", 0.1135, 0.9877, 0.2744], ["H", "4c", 0.1291, 0.4863, 0.2694], ["H", "4c", 0.1734, 0.6673, 0.0321], ["H", "4c", 0.1855, 0.9758, 0.389], ["H", "4c", 0.1889, 0.4904, 0.3862], ["H", "4c", 0.198, 0.9613, 0.0003], ["H", "4c", 0.2291, 0.5979, 0.6904], ["H", "4c", 0.231, 0.6368, 0.1892], ["S", "4c", 0.0305, 0.5596, 0.3393]]}}, "values": {"formation_energy_eV_per_atom": -0.345, "energy_above_hull_meV_per_atom": 154, "cohesive_energy_eV_per_atom": 4.41, "band_gap_eV": 3.54, "gap_is_direct": true, "least_direct_gap_eV": 3.54, "density_g_per_cm3": 2.0, "volume_Å3_per_atom": 9.91, "magnetic_order": "none", "covalent_groups_of_non_metals_per_formula_unit": {"C7H12NO3S": 1}, "dimensions_of_bonding": 2, "is_polar": true, "nearest_neighbours_Å": {"N–H": 1.02, "C–H": 1.09, "C–O": 1.24, "C–S": 1.8, "Ag–O": 2.24}, "neighbours": {"Ag": "2 O at 2.24 and 2.40 Å, 2 S at 2.47 and 2.87 Å and 1 Ag at 2.78 Å [AgO₂S₂, with angles of 70 to 136°]", "C1": "3 H at 1.09 Å and 1 S at 1.80 Å", "C2": "2 H at 1.09 Å (109° apart), 1 C at 1.52 Å and 1 S at 1.81 Å (C–C–S 114°)", "C3": "3 H at 1.09 Å and 1 C at 1.50 Å", "C4": "2 H at 1.09 Å (108° apart) and 2 C at 1.52 and 1.54 Å (C–C–C 112°)", "C5": "2 O at 1.25 and 1.26 Å (127° apart) and 1 C at 1.53 Å", "C6": "1 O at 1.24 Å, 1 N at 1.34 Å (O–C–N 123°) and 1 C at 1.50 Å", "C7": "1 H at 1.10 Å, 1 N at 1.45 Å and 2 C at 1.53 and 1.54 Å", "O1 and O2": "1 C at 1.25 to 1.26 Å and 1 Ag at 2.24 to 2.40 Å (C–O–Ag 109 to 126°)", "O3": "1 C at 1.24 Å", "N": "1 H at 1.02 Å and 2 C at 1.34 and 1.45 Å (C–N–C 122°)", "H1, H2, H3, H4, H5, H6, H7, H8, H9, H10 and H11": "1 C at 1.09 to 1.10 Å", "H12": "1 N at 1.02 Å, facing 1 O at 1.91 Å (N–H···O 153°)", "S": "2 C at 1.80 and 1.81 Å (100° apart) and 2 Ag at 2.47 and 2.87 Å"}, "shortest_distances_of_other_pairs_Å": {"Ag–C": 3.04}, "lowest_mixture_of_other_formulas": [{"formula": "H2O", "space_group": "R-3", "share_of_atoms": 0.36, "formation_energy_eV_per_atom": -1.067, "structure_is_from": "the Materials Project"}, {"formula": "C", "share_of_atoms": 0.26}, {"formula": "(NH4)2S", "space_group": "Fm-3m", "share_of_atoms": 0.22, "formation_energy_eV_per_atom": -0.377, "structure_is_from": "OQMD"}, {"formula": "CH4", "space_group": "I-43m", "share_of_atoms": 0.1, "formation_energy_eV_per_atom": -0.258, "structure_is_from": "the Materials Project"}, {"formula": "Ag2S", "space_group": "P2_1/c", "share_of_atoms": 0.06, "formation_energy_eV_per_atom": -0.107, "structure_is_from": "the Materials Project"}], "energy_above_that_mixture_meV_per_atom": 154}, "measured": ["The calculation began from the structure of COD 4328179 (Inorganic Chemistry, 2012, doi:10.1021/ic201950p)."], "notes_on_the_results": {"notes": ["DFT reaches this structure both by itself and after a learned potential has taken the relaxation's first steps. No distortion of lower symmetry was looked for, except any that an order of spins or orbitals brings, so the crystal may be unstable against one.", "The crystal's relaxation moved far from the starting structure.", "Its volume ends 6% smaller and its cell's c ends 9% shorter than in the measured structure from which it began. The calculation leaves out thermal and zero-point expansion.", "Through its 2 O and 2 S, Ag shares corners with 2 Ag (Ag–S–Ag 125°). That count leaves out C and N.", "The strongest bonds, judged by their lengths, form layers, and the shortest contact between those is H–H at 2.34 Å. Between atoms other than H it is C–C at 3.40 Å.", "No moments survive from a start with parallel spins.", "The band gap is direct, at the zone-boundary point k = (1, 0, 0). The valence bands are as high at the zone-boundary point k = (1, 0, −0.5), to within 0.01 eV. Here k is in the reciprocal axes of the conventional cell."]}, "run_times": {"relaxation_and_ground_state": ["The learned potential PET-MAD, first guess at the structure, which DFT may not use (50 atoms): 18 s on 4 vCPUs (Intel Xeon).", "r²SCAN+rVV10 single point, 2 runs (50 atoms, 25 k-points, spin-polarised): 19 to 21 s each on 16 vCPUs (AMD EPYC).", "r²SCAN+rVV10 relaxation, 5 runs (50 atoms): from 13 s (25 k-points, 2 steps) to 66 s (25 k-points, 19 steps) on 16 vCPUs (AMD EPYC), summing to 3.0 min.", "r²SCAN+rVV10 single point with band energies, 3 runs (50 atoms, 25 k-points): from 24 s (bands at 27 k-points) to 39 s (bands at 77 k-points) on 16 vCPUs (AMD EPYC), summing to 90 s.", "Together these used 84 vCPU-minutes."]}}